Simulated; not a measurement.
{"formula": "WMo2S6", "space_group": "P-6m2", "property": "large polarons", "method": {"name": "r²SCAN+rVV10, by Fröhlich's model and Feynman's solution of it, from the band masses, the Born charges and the vibrations at Γ, with the response to a field in r²SCAN", "program": "dft", "known_error": "In our tests on six simple semiconductors and halides, the electrons' coupling lay within 20% of the value that follows from measurements in five (listed by Devreese, arXiv:cond-mat/0004497) and was half of it in CuCl (whose measured phonon we took from memory), and holes, edges of d or f bands and compounds of Pb, Bi or Po weren't tested."}, "notes": ["Spin–orbit coupling is left out. Where an edge is made of the levels of W, other than s levels, it can change that carrier's mass severalfold, and the other values change with the mass.", "Masses are in electron masses, at the polar phonons' energy from each band edge, and α is the Fröhlich coupling. The model leaves out short-range forces, which can trap a carrier whatever its α.", "Here k is in the reciprocal vectors of the cell that is given."], "caution": "Some of these results are doubtful; see the notes after them.", "values": {"electron_frohlich_coupling": null, "electron_polaron_binding_meV": null, "electron_polaron_mass_m_e": null, "hole_frohlich_coupling": 0.009, "hole_polaron_binding_meV": 0.41, "hole_polaron_mass_m_e": 0.87, "mean_longitudinal_polar_phonon_meV": 48}, "structure": {"cell": {"a": 3.171, "c": 19.269}, "sites": [["W", "1a", 0, 0, 0], ["Mo", "2h", "1/3", "2/3", 0.3234], ["S", "2g", 0, 0, 0.2427], ["S", "2g", 0, 0, 0.4042], ["S", "2h", "1/3", "2/3", 0.0811]], "relaxed_in": "r²SCAN+rVV10", "starting_structure": "a calculated one from the Alexandria database"}, "ground_state": {"method": "r²SCAN+rVV10", "program": "dft", "energy_above_hull_meV_per_atom": 8, "magnetic_order": "none"}, "notes_on_the_results": {"notes": ["ε∞ is 10.82 and ε₀ is 10.9, and 1/ε∞ − 1/ε₀, as a mean over directions, is 0.000520. The longitudinal polar modes that screen most lie between 48 and 59 meV.", "Electrons, at K: the conductivity mass is 0.70, and α uses ⟨√m⟩² = 0.99, over 2 bands. Summed over the polar modes, α is 0.01, and with a mean phonon of 48 meV the length √(ħ/2mω) is 9.0 Å. The polaron is bound by 0.44 meV, and its mass is 0.70. With the band's anisotropy, the coupling is taken to add to the polaron's mass as α = 0.01 would in a round band. By direction and band, the masses run from about 0.43 to 25 or more, so one mass stands for them only roughly. None of these numbers for the electrons counts as a value, since in r²SCAN+rVV10 another valley at a point near k = (0.17, 0.17, 0), or a flat stretch of the band, lies within 0.05 eV of their edge, and the model leaves that out.", "Holes, at A: the conductivity mass is 0.87, and α uses ⟨√m⟩² = 0.91. Summed over the polar modes, α is 0.01, and with a mean phonon of 48 meV the length √(ħ/2mω) is 9.3 Å. The polaron is bound by 0.41 meV, and its mass is 0.87.", "The lowest vibration at Γ, at 5 cm⁻¹, is too near zero to tell whether the crystal would distort.", "In this method a strain lowers the structure's energy, so it is mechanically unstable, and these values are for it undistorted.", "With so narrow a calculated gap, ε∞ and a light band's mass can be far off, and the polarons' values with them.", "The remaining notes are on the crystal's structure and ground state.", "At its size, the gap in r²SCAN+rVV10 is typically 20 to 40% too narrow, by our tests, and can be under half the real one."]}, "run_times": {"this_property": ["r²SCAN+rVV10 finite-difference Γ-point phonons with their ground state (9 atoms, 162 k-points): 26 s on 16 vCPUs (AMD EPYC).", "r²SCAN DFPT permittivity and Born charges with their ground state (9 atoms, 162 k-points, further k-points of its own for the field's response): 18 s on 16 vCPUs (AMD EPYC).", "r²SCAN+rVV10 single point with band energies, 5 runs (9 atoms, 98 k-points): from 11 s (bands at 8 k-points) to 33 s (bands at 56 k-points) on 4 vCPUs (Intel Xeon), summing to 1.8 min.", "Together these used 19 vCPU-minutes."]}}